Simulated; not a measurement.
{"property": "XPS core-level shifts at a defect", "host": "wurtzite GaN", "formula": "GaN", "space_group": "P6_3mc", "defect": "In on a site of Ga next to O on a site of N", "symbol": "In_Ga–O_N(+1)", "charge": 1, "series": ["Core-level shifts of In in wurtzite GaN", "Core-level shifts of O in wurtzite GaN", "Core-level shifts of the host's atoms around a guest on a site of Ga next to O on a site of N in wurtzite GaN"], "method": "Every value is calculated by DFT, and not measured, in the plane-wave PAW program VASP 6.6.1. The cell has 156 sites, on a lattice from r²SCAN in our DFT code, with one mean-value k-point, a cutoff of 410 eV, a finer grid for the density than usual and the PAW files Ga_d_GW, In_d, N and O. The start is the lowest state of this charge in an earlier search of many sites, shapes and spins, in r²SCAN and HSE06. Its relaxation is in the meta-GGA r²SCAN, as a closed shell. That state's bonds, charges and core levels are used to choose at most three atoms, within 5.5 Å of the defect. On that structure, r²SCAN, the screened hybrid HSE06 and the GGA PBEsol give each one's binding energy as the difference of two total energies (ΔSCF), without and with a whole core hole. Its electron leaves the cell, the valence electrons relax, and the atoms and the other core electrons are held. The hole has no spin, and there is no spin–orbit coupling. Such an energy holds a constant of the PAW file, so only its shift is given, from a reference in the same supercell. Our own code aligns each cell with the perfect one by its far atoms' core levels, and takes out the potential of a charged defect's images, as Kumagai and Oba's point charges (Phys. Rev. B 89, 195205) in the crystal's calculated static permittivity. Bader charges are from critic2, with the smooth valence density summed in the whole density's basins, so they can differ from all-electron ones. The warm-ups start from neutral atoms' density, which in a charged cell draws a harmless warning from VASP's mixer (BRMIX).", "definitions": "A positive shift is to a higher binding energy. It's that between two peaks of one sample, with one Fermi level, in the limit of few defects. A defect that moves the Fermi level also moves all the peaks together, which isn't counted. A charged defect's own potential is counted, with no screening by free carriers or by a nearby defect of the other sign. The initial-state part is from the Kohn–Sham core level in the ground state, and the screening part is the rest, which is negative where the electrons screen the hole better than at the reference. The final state is the one that an SCF with a closed shell reached, and there are no satellites, widths or intensities. Few atoms lie beside a dilute defect, so a shift doesn't show that its peak could be seen. A small v is a vacancy.", "lab_check": "This method missed its lab check, whose mark was a mean miss of 25%. On 36 shifts of a host's atom with one or two known bonds changed, r²SCAN's mean miss was 0.63 eV, or 56% of the measured shifts' mean size (59% in HSE06 and 52% in PBEsol). Of the 34 that were measured at 0.3 eV or more, it gave 33 the right sign and 1 almost no shift, but it gave the smaller shift of Si–H in silicon the wrong sign. All are lines of O, C, Si, Ge or As, so no metal's line was checked, and none was measured at a lone defect in a bulk crystal. They are of the same bond at a surface, at an interface or in a film, where its strain, screening and charge differ. Our shift was too large in 13 of the 14 where our defect was charged (mostly O–H), and too small in 15 of the 22 where it was neutral. On 6 shifts between two forms of a guest, mostly in heavily doped or implanted samples, r²SCAN's mean miss was 2.55 eV (89%), with every sign right. Most of that miss is from two shifts in SiO₂ between forms of opposite charge, which it made about 2.5 times too large.", "known_error": "In our tests in r²SCAN, a cell about twice as large moved 35 shifts at 16 charged defects by a mean 0.02 eV (1.5% of their mean size) and at most 0.08, and 12 shifts at 6 neutral ones by a mean 0.04 eV (6%) and at most 0.15, at a deep defect in silicon. A cutoff of 600 eV with harder PAW files for the light elements moved 20 shifts by a mean 0.01 eV (0.7%). Like atoms' core levels in the perfect cells differ by up to 0.04 eV, and mostly by under 0.01, so a shift of under 0.1 eV means little. Searching 61 defects again, with three times the random moves, found a lower state at 7 of their 183 stable charges (4%).", "lines": [{"line": "In 3d", "atom": "In1", "which": "the defect's own In", "neighbours_in_r²SCAN": "3 N at 2.08 to 2.09 Å and 1 O at 2.17 Å", "Bader_charge_in_r²SCAN_e": 1.58, "against": "the line of In_Ga(0) in the same crystal", "shift_eV": {"r²SCAN": 0.88, "HSE06": 0.9, "PBEsol": 0.82}, "agreement_between_methods": "The three methods agree on the sign. They span 0.08 eV, or 9% of their mean size.", "parts_in_r²SCAN_eV": {"initial_state": 0.82, "screening": 0.06}, "alignment_and_images_included_in_r²SCAN_eV": 0.33, "reference_sites_in_r²SCAN": [{"neighbours": "4 N at 2.10 to 2.11 Å", "Bader_charge_e": 1.55}]}, {"line": "O 1s", "atom": "O2", "which": "the defect's own O", "neighbours_in_r²SCAN": "3 Ga at 2.00 to 2.02 Å and 1 In at 2.17 Å", "Bader_charge_in_r²SCAN_e": -1.32, "against": "the line of O_N(+1) in the same crystal", "shift_eV": {"r²SCAN": -0.08, "HSE06": -0.07, "PBEsol": -0.08}, "agreement_between_methods": "The three methods agree that it's within 0.1 eV of zero. They span 0.01 eV.", "parts_in_r²SCAN_eV": {"initial_state": -0.09, "screening": 0.01}, "alignment_and_images_included_in_r²SCAN_eV": 0.07, "reference_sites_in_r²SCAN": [{"neighbours": "4 Ga at 2.03 to 2.04 Å", "Bader_charge_e": -1.32}]}, {"line": "N 1s", "atom": "N8", "which": "the N whose bonds the defect changes most, or one of several such, which is on or near a site of its own, 2.1 Å from the nearest part of the defect", "neighbours_in_r²SCAN": "3 Ga at 1.93 to 1.94 Å and 1 In at 2.09 Å", "Bader_charge_in_r²SCAN_e": -1.59, "against": "the line of N in the perfect crystal", "shift_eV": {"r²SCAN": 0.32, "HSE06": 0.34, "PBEsol": 0.32}, "agreement_between_methods": "The three methods agree on the sign. They span 0.02 eV, or 6% of their mean size.", "parts_in_r²SCAN_eV": {"initial_state": 0.38, "screening": -0.06}, "alignment_and_images_included_in_r²SCAN_eV": 0.39, "reference_sites_in_r²SCAN": [{"neighbours": "4 Ga at 1.95 Å", "Bader_charge_e": -1.61}]}], "structure_in_r²SCAN": {"shape": "One In lies on a 4-fold site of Ga, with 3 N at 2.08 to 2.09 Å and 1 O at 2.17 Å. One O lies on a 4-fold site of N, with 3 Ga at 2.00 to 2.02 Å and 1 In at 2.17 Å. Those two atoms are 2.17 Å apart.", "largest_force_eV_per_Å": 0.03, "triplet_above_the_closed_shell_at_this_structure_and_k_point_eV": 3.03, "nearest_and_most_shifted_atoms": {"columns": "atom, x, y and z (Å from the defect's middle), Bader charge (e), and initial-state shift (eV; Ga 2p, In 3d, N 1s and O 1s) from its own site in the perfect crystal, or for one of the defect's own atoms from its reference", "rows": ["In1 -0.889 0.513 0.350 +1.58 +0.82", "O2 0.889 -0.513 -0.350 -1.32 -0.09", "Ga3 0.774 -2.377 0.367 +1.65 +0.81", "Ga4 2.448 0.518 0.368 +1.65 +0.81", "Ga5 0.775 -0.448 -2.365 +1.65 +0.81", "N6 -2.556 -0.518 -0.351 -1.59 +0.33", "N7 -0.828 2.472 -0.351 -1.59 +0.34", "N8 -0.831 0.478 2.440 -1.59 +0.38", "N9 2.360 -3.200 -0.299 -1.61 +0.43", "N10 3.954 -0.443 -0.300 -1.61 +0.44", "N11 2.356 0.489 -2.885 -1.61 +0.48", "N12 0.754 -2.286 -2.884 -1.61 +0.47", "N13 0.753 -2.264 2.289 -1.61 +0.52", "N14 2.338 0.478 2.290 -1.61 +0.52", "N15 2.333 2.315 -0.299 -1.61 +0.53", "N16 -0.841 -3.176 -0.298 -1.61 +0.53", "N17 -0.840 0.485 -2.845 -1.61 +0.60"]}, "references": {"In_Ga(0)": "One In lies on a 4-fold site of Ga, with 4 N at 2.10 to 2.11 Å.", "O_N(+1)": "One O lies on a 4-fold site of N, with 4 Ga at 2.03 to 2.04 Å."}, "primitive_cell_Å": ["3.1839 0.0000 0.0000", "-1.5920 2.7574 0.0000", "0.0000 0.0000 5.1846"], "supercell_matrix": [[3, -1, 1], [-2, -3, 2], [1, -2, -2]], "nearest_image_Å": 12.6}, "run_times": ["r²SCAN relaxation in VASP, with core levels and a triplet's single point, 3 runs (156 atoms): 978 to 1,274 s each on 16 vCPUs (AMD EPYC, Intel Xeon).", "r²SCAN relaxation of the perfect cell in VASP, with core levels (156 atoms): 701 s on 16 vCPUs (AMD EPYC).", "r²SCAN single point in VASP, and its Bader charges in critic2, 4 runs (156 atoms): 422 to 937 s each on 16 vCPUs (AMD EPYC).", "r²SCAN single points without a core hole and with each, in VASP, from a semilocal warm-up, 4 runs (156 atoms): 970 to 2,367 s each on 16 vCPUs (AMD EPYC, Intel Xeon).", "HSE06 single point without a core hole, in VASP, from a semilocal warm-up, 4 runs (156 atoms): 1,984 to 3,034 s each on 16 vCPUs (AMD EPYC).", "HSE06 single point with a core hole, in VASP, from a semilocal warm-up, 6 runs (156 atoms): 1,786 to 3,737 s each on 16 vCPUs (AMD EPYC, Intel Xeon).", "PBEsol single points without a core hole and with each, in VASP, from a semilocal warm-up, 4 runs (156 atoms): 486 to 1,272 s each on 16 vCPUs (AMD EPYC).", "PBEsol single point without a core hole, in VASP, from a semilocal warm-up (156 atoms): 181 s on 16 vCPUs (Intel Xeon)."]}